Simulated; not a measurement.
{"formula": "C10H18N2NiO8", "space_group": "P2_1/c", "property": "magnetic ground state among collinear orders", "method": {"name": "r²SCAN+rVV10", "program": "dft", "known_error": "On insulators without a U in our tests, it told rightly whether a magnet has a net moment or is an antiferromagnet in 124 of 135, missed measured ordered moments by 0.4 μB on average, and gave an order to 9 of 22 that really have none. Its competing phases and elements may have used any of our builds. Put on one zero, their energies agreed within 0.13 meV per atom in nine of ten, but about one magnetic run in fifty ended in another state."}, "notes": ["The moments are spins alone, and a site's is that within a sphere whose radius is about 0.4 of its atom's shortest bond.", "A label such as O1 counts that element's sites, in the structure's order.", "Without a U, the gap in r²SCAN+rVV10 of a compound with moments on an open d shell can be several times too narrow."], "caution": "Some of these results are doubtful; see the notes after them.", "values": {"magnetic_order": "ferromagnetic", "kind_of_order_is_decided_in_this_method": false, "net_moment_μB_per_formula_unit": 2.0, "magnetisation_T": 0.067, "site_moments_μB": {"Ni": 1.68, "O1": 0.03, "O4": 0.03}, "list_of_orders": [{"order": "spins opposed in all of the Ni–Ni pairs at 7.09 Å and all at 8.25 Å", "energy_meV_per_magnetic_atom": -0.1}, {"order": "spins opposed in all of the Ni–Ni pairs at 7.09 Å and none at 8.25 Å", "energy_meV_per_magnetic_atom": -0.1}, {"order": "parallel spins", "energy_meV_per_magnetic_atom": 0}, {"order": "spins opposed in none of the Ni–Ni pairs at 7.09 Å and all at 8.25 Å", "energy_meV_per_magnetic_atom": 0.0}]}, "structure": {"cell": {"a": 8.247, "b": 11.813, "c": 7.829, "beta": 114.63}, "sites": [["N", "4e", 0.4239, 0.2153, 0.0297], ["H", "4e", 0.1234, 0.6583, 0.7444], ["H", "4e", 0.1155, 0.7037, 0.5513], ["H", "4e", 0.1566, 0.2389, -0.0543], ["H", "4e", 0.3227, 0.1254, 0.4204], ["H", "4e", 0.3119, 0.6835, 0.2869], ["H", "4e", 0.3751, 0.6269, 0.5147], ["H", "4e", 0.4531, 0.562, 0.3585], ["H", "4e", 0.5265, 0.1234, 0.6309], ["H", "4e", 0.4713, 0.6613, 0.0862], ["Ni", "2a", 0, 0, 0], ["C", "4e", 0.0063, 0.0344, 0.3805], ["C", "4e", 0.0327, 0.5788, 0.9657], ["C", "4e", 0.2631, 0.1755, -0.0018], ["C", "4e", 0.4199, 0.6423, 0.4037], ["C", "4e", 0.451, 0.1664, 0.4974], ["O", "4e", 0.0152, 0.0789, 0.2397], ["O", "4e", 0.0735, 0.6739, 0.9246], ["O", "4e", 0.1476, 0.637, 0.6346], ["O", "4e", 0.2344, 0.075, 0.0248]], "relaxed_in": "r²SCAN+rVV10", "starting_structure": "a measured one from the Crystallography Open Database"}, "ground_state": {"method": "r²SCAN+rVV10", "program": "dft", "energy_above_hull_meV_per_atom": 180}, "notes_on_the_results": {"notes": ["By their coarse meshes of k-points, the list's energies can be several meV off.", "The crystal's relaxation moved far from the starting structure.", "Its volume ends 5% smaller than in the measured structure from which it began. The calculation leaves out thermal and zero-point expansion.", "The magnetic order is undecided, since the lowest states are too close to rank with confidence. One of them has opposed spins and no net moment, and the values are for another. The spins lie 7.1 Å or more apart and hardly couple, so they would be paramagnetic at all but the lowest temperatures.", "No state is clearly lower than this one, of those found from seven collinear starts. The list's distances and energies, per Ni, are from rougher runs with fewer k-points, on the structure relaxed from parallel spins. With the two compared states relaxed and with the full k-points, the lowest of them lies 0.1 meV per Ni below this state, which is too little to count. The gap depends on the order: in r²SCAN+rVV10 and on the same k-points, another state, with opposed spins and no net moment, has a gap that is 0.12 eV wider. In the rougher runs, an opposed order at +0.2 meV per Ni has a gap in r²SCAN+rVV10 that is 0.23 eV wider than parallel spins'. The list leaves out further states, from +0.2 up."]}}